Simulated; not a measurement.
{"formula": "La2ZrN2S2", "space_group": "I4/mmm", "property": "electric field gradients and quadrupole couplings", "method": {"name": "r²SCAN", "program": "dft", "known_error": "In our tests on 74 crystals, 83 quadrupole couplings of various elements lay typically 10% from the measured ones, and within 25% four times in five, though small ones can be far off."}, "notes": ["The gradients are for atoms at rest. Vzz is the tensor's principal value of largest size. A coupling is the size of eQVzz/h, for the isotope's tabulated quadrupole moment Q (Stone, IAEA, INDC(NDS)-0833, 2021)."], "structure": {"cell": {"a": 4.272, "c": 14.745}, "sites": [["La", "4e", 0, 0, 0.3808], ["Zr", "2a", 0, 0, 0], ["N", "4c", 0, 0.5, 0], ["S", "4e", 0, 0, 0.1778]], "relaxed_in": "r²SCAN", "starting_structure": "a calculated one from the Alexandria database"}, "values": {"sites": {"La": {"Vzz_1e21_V_per_m2": -2.13, "asymmetry": 0.0, "isotope": "139La", "quadrupole_coupling_size_MHz": 10.6, "highest_NQR_line_MHz": 2.27}, "Zr": {"Vzz_1e21_V_per_m2": 26.1, "asymmetry": 0.0, "isotope": "91Zr", "quadrupole_coupling_size_MHz": 111, "highest_NQR_line_MHz": 33.3}, "N": {"Vzz_1e21_V_per_m2": -4.57, "asymmetry": 0.33, "Vzz_axis": "at right angles to c (towards a neighbouring Zr)", "isotope": "14N", "quadrupole_coupling_size_MHz": 2.26, "highest_NQR_line_MHz": 1.88}, "S": {"Vzz_1e21_V_per_m2": -0.2, "asymmetry": 0.0, "isotope": "33S", "quadrupole_coupling_size_MHz": 0.343, "highest_NQR_line_MHz": 0.172}}}, "ground_state": {"method": "r²SCAN", "program": "dft", "energy_above_hull_meV_per_atom": 29, "magnetic_order": "none"}, "notes_on_the_results": {"notes": ["By Löwdin's projections, N's p orbital along the axis of Vzz holds 1.50 electrons, and the two across it 1.36 each on average. These counts move charge from anions to cations, so they compare only between sites with like neighbours, and to about 0.03 electron. In our tests an imbalance of under 0.2 electron followed the gradient poorly.", "The remaining notes are on the crystal's structure and ground state.", "At its size, the gap in r²SCAN is typically 20 to 40% too narrow, by our tests, and can be under half the real one."]}, "run_times": {"this_property": ["r²SCAN single point with electric field gradients (7 atoms, 288 k-points): 8 s on 4 vCPUs (AMD EPYC).", "r²SCAN single point (7 atoms, 288 k-points): 9 s on 4 vCPUs (AMD EPYC).", "Together these used 68 vCPU-seconds."]}}